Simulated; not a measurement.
{"material": "amorphous Si₀.₇Zr₀.₃O₂ on GaN", "family": "amorphous insulators on GaN and silicon carbide", "design": {"channel": "GaN", "host": "Si", "guest": "Zr", "share": 0.3, "nitrogen": 0}, "what": "one periodic stack of amorphous Si₀.₇Zr₀.₃O₂ and GaN(0001), with two interfaces", "formula": "Ga120Zr12H18N120O89Si28", "method": "Quenched from the melt with the learned potential PET-MAD, and partly relaxed in r²SCAN with the channel's inner planes held. The barriers use this stack's line-up, HSE06 edges for the channel, and dielectric-dependent PBE0 edges for the vibrating glass. The channel is two mirrored halves, whose backs are capped with hydrogen and face each other across a gap.", "check_against_measurements": {"summary": "Barriers for holes were compared with 18 photoemission values from three groups, mostly of simple oxides on GaN. A change of insulator within one group's values was 0.63 eV off, against 1.03 eV for predicting no change, but among the metal oxides alone it was hardly better than predicting no change. Barriers for electrons failed the same check (1.6 eV off, no better than no change), and oxynitrides, the interface's own dipole and the other properties are unchecked.", "properties": {"barrier for holes": {"bar": "missed, with an error in a change of 0.63 eV, where 0.5 was allowed and predicting no change gives 1.03", "least_change_taken_as_resolved": "0.65 eV"}}, "failed": {"barrier for electrons": "an error in a change of 1.63 eV, against a bar of 0.50 and 1.60 for predicting no change"}}, "known_limit": "Against 12 measured cases on GaN and SiC, ten of this method's conduction edges were within about 0.8 eV, as often high as low. MgO's was about 3 eV too low, and that of an oxide of Al and Ti 1.5 eV too high. So a change in the barrier for electrons between insulators was no better than predicting none.", "caveats": ["By our own rule, a cell is partly crystallised if its cations' strongest Bragg peak is over half a perfect crystal's. Glassy ones have 0.15 to 0.4 of it, and some lie between.", "The hybrid's gaps of these glasses can miss those of real films by about 2 eV either way. Silica's is 9.9 eV against a measured 8.9 (Afanas'ev and Stesmans, 2000), and MgO's barriers on GaN are 2.3 eV for holes and 0.1 for electrons, against a measured 1.2 and 2.8 (Supardan and colleagues, 2019)."], "against_photoemission": "This very pair wasn't compared. In the check's SiO₂ on GaN, the barrier for holes is within 0.1 eV of the median of 2 series of measurements (whose values span 1.2 eV). This design may miss by another amount.", "quench_ps": 13.8, "partly_crystallised": false, "strongest_bragg_peak_of_the_cations": 0.211, "barriers_ev": {"electrons": 2.945, "holes": 2.09}, "r2scan_gap_at_one_k_point_ev": 2.353, "largest_force_left_ev_angstrom": 0.128, "structure_from_learned_potential": {"lattice_angstrom": [[9.567, 5.524, 0.0], [-9.567, 5.524, 0.0], [0.0, 0.0, 47.624]], "sites_fractional": [["Ga", 0.0007, 0.5056, 0.5866], ["Ga", 0.1666, 0.8346, 0.5886], ["Ga", 0.0002, 0.001, 0.5896], ["Ga", 0.1651, 0.3349, 0.5869], ["Ga", 0.3328, 0.6684, 0.5887], ["Ga", 0.3348, 0.1806, 0.5903], ["Ga", 0.5018, 0.4986, 0.5874], ["Ga", 0.6634, 0.8349, 0.588], ["Ga", 0.5059, 0.0051, 0.593], ["Ga", 0.6612, 0.3302, 0.5881], ["Ga", 0.8378, 0.6733, 0.5881], ["Ga", 0.8379, 0.1753, 0.5923], ["N", 0.1691, 0.6701, 0.5742], ["N", 0.3378, 0.0088, 0.5792], ["N", 0.1636, 0.167, 0.5749], ["N", 0.3353, 0.5007, 0.5757], ["N", 0.4987, 0.8375, 0.5759], ["N", 0.4992, 0.3356, 0.5735], ["N", 0.6659, 0.6697, 0.575], ["N", 0.8322, 0.0042, 0.5776], ["N", 0.6702, 0.1674, 0.5766], ["N", 0.8287, 0.5014, 0.5758], ["N", 0.0023, 0.8383, 0.5747], ["N", 0.9992, 0.3349, 0.5745], ["Ga", 0.1673, 0.6673, 0.5341], ["Ga", 0.335, 0.0019, 0.5362], ["Ga", 0.1664, 0.1662, 0.5345], ["Ga", 0.3338, 0.5002, 0.5345], ["Ga", 0.4997, 0.8343, 0.535], ["Ga", 0.4995, 0.3333, 0.5337], ["Ga", 0.6666, 0.6671, 0.5343], ["Ga", 0.8337, 0.0015, 0.5356], ["Ga", 0.6674, 0.1659, 0.5355], ["Ga", 0.8321, 0.5, 0.5346], ["Ga", 0.0005, 0.8343, 0.5343], ["Ga", 0.9991, 0.3324, 0.5343], ["N", 0.0, 0.5, 0.5212], ["N", 0.1667, 0.8333, 0.5212], ["N", 0.0, 0.0, 0.5212], ["N", 0.1667, 0.3333, 0.5212], ["N", 0.3333, 0.6667, 0.5212], ["N", 0.3333, 0.1667, 0.5212], ["N", 0.5, 0.5, 0.5212], ["N", 0.6667, 0.8333, 0.5212], ["N", 0.5, 0.0, 0.5212], ["N", 0.6667, 0.3333, 0.5212], ["N", 0.8333, 0.6667, 0.5212], ["N", 0.8333, 0.1667, 0.5212], ["Ga", 0.0, 0.5, 0.4801], ["Ga", 0.1667, 0.8333, 0.4801], ["Ga", 0.0, 0.0, 0.4801], ["Ga", 0.1667, 0.3333, 0.4801], ["Ga", 0.3333, 0.6667, 0.4801], ["Ga", 0.3333, 0.1667, 0.4801], ["Ga", 0.5, 0.5, 0.4801], ["Ga", 0.6667, 0.8333, 0.4801], ["Ga", 0.5, 0.0, 0.4801], ["Ga", 0.6667, 0.3333, 0.4801], ["Ga", 0.8333, 0.6667, 0.4801], ["Ga", 0.8333, 0.1667, 0.4801], ["N", 0.1667, 0.6667, 0.4666], ["N", 0.3333, 1.0, 0.4666], ["N", 0.1667, 0.1667, 0.4666], ["N", 0.3333, 0.5, 0.4666], ["N", 0.5, 0.8333, 0.4666], ["N", 0.5, 0.3333, 0.4666], ["N", 0.6667, 0.6667, 0.4666], ["N", 0.8333, 1.0, 0.4666], ["N", 0.6667, 0.1667, 0.4666], ["N", 0.8333, 0.5, 0.4666], ["N", 0.0, 0.8333, 0.4666], ["N", 1.0, 0.3333, 0.4666], ["Ga", 0.1667, 0.6667, 0.4255], ["Ga", 0.3333, 1.0, 0.4255], ["Ga", 0.1667, 0.1667, 0.4255], ["Ga", 0.3333, 0.5, 0.4255], ["Ga", 0.5, 0.8333, 0.4255], ["Ga", 0.5, 0.3333, 0.4255], ["Ga", 0.6667, 0.6667, 0.4255], ["Ga", 0.8333, 1.0, 0.4255], ["Ga", 0.6667, 0.1667, 0.4255], ["Ga", 0.8333, 0.5, 0.4255], ["Ga", 0.0, 0.8333, 0.4255], ["Ga", 1.0, 0.3333, 0.4255], ["N", 0.0, 0.5, 0.4121], ["N", 0.1667, 0.8333, 0.4121], ["N", 0.0, 0.0, 0.4121], ["N", 0.1667, 0.3333, 0.4121], ["N", 0.3333, 0.6667, 0.4121], ["N", 0.3333, 0.1667, 0.4121], ["N", 0.5, 0.5, 0.4121], ["N", 0.6667, 0.8333, 0.4121], ["N", 0.5, 0.0, 0.4121], ["N", 0.6667, 0.3333, 0.4121], ["N", 0.8333, 0.6667, 0.4121], ["N", 0.8333, 0.1667, 0.4121], ["Ga", 0.0, 0.5, 0.371], ["Ga", 0.1667, 0.8333, 0.371], ["Ga", 0.0, 0.0, 0.371], ["Ga", 0.1667, 0.3333, 0.371], ["Ga", 0.3333, 0.6667, 0.371], ["Ga", 0.3333, 0.1667, 0.371], ["Ga", 0.5, 0.5, 0.371], ["Ga", 0.6667, 0.8333, 0.371], ["Ga", 0.5, 0.0, 0.371], ["Ga", 0.6667, 0.3333, 0.371], ["Ga", 0.8333, 0.6667, 0.371], ["Ga", 0.8333, 0.1667, 0.371], ["N", 0.1667, 0.6667, 0.3576], ["N", 0.3333, 1.0, 0.3576], ["N", 0.1667, 0.1667, 0.3576], ["N", 0.3333, 0.5, 0.3576], ["N", 0.5, 0.8333, 0.3576], ["N", 0.5, 0.3333, 0.3576], ["N", 0.6667, 0.6667, 0.3576], ["N", 0.8333, 1.0, 0.3576], ["N", 0.6667, 0.1667, 0.3576], ["N", 0.8333, 0.5, 0.3576], ["N", 0.0, 0.8333, 0.3576], ["N", 1.0, 0.3333, 0.3576], ["H", 0.3333, 1.0, 0.3362], ["H", 0.1667, 0.1667, 0.3362], ["H", 0.3333, 0.5, 0.3362], ["H", 0.5, 0.8333, 0.3362], ["H", 0.6667, 0.6667, 0.3362], ["H", 0.6667, 0.1667, 0.3362], ["H", 0.8333, 0.5, 0.3362], ["H", 0.0, 0.8333, 0.3362], ["H", 1.0, 0.3333, 0.3362], ["Ga", 0.9999, 0.4942, 0.0007], ["Ga", 0.1718, 0.836, 0.0017], ["Ga", 0.9993, 0.9954, 0.0024], ["Ga", 0.1669, 0.3315, 0.9998], ["Ga", 0.3372, 0.6615, 0.9971], ["Ga", 0.3369, 0.1677, 0.0021], ["Ga", 0.4934, 0.4897, 0.9974], ["Ga", 0.667, 0.8404, 0.0015], ["Ga", 0.5024, 0.9906, 0.9991], ["Ga", 0.665, 0.331, 0.0008], ["Ga", 0.8372, 0.663, 0.0016], ["Ga", 0.8281, 0.156, 0.9993], ["N", 0.1681, 0.6642, 0.0107], ["N", 0.3356, 0.9977, 0.0147], ["N", 0.1661, 0.1646, 0.0134], ["N", 0.3329, 0.497, 0.0132], ["N", 0.492, 0.823, 0.015], ["N", 0.502, 0.3342, 0.0148], ["N", 0.6672, 0.6652, 0.0093], ["N", 0.8379, 0.9997, 0.0156], ["N", 0.665, 0.1637, 0.0127], ["N", 0.8373, 0.4992, 0.0139], ["N", 0.0021, 0.827, 0.0147], ["N", 0.9969, 0.3289, 0.0137], ["Ga", 0.168, 0.6663, 0.0536], ["Ga", 0.3343, 0.9999, 0.0549], ["Ga", 0.1668, 0.1672, 0.0545], ["Ga", 0.3334, 0.5002, 0.0538], ["Ga", 0.4978, 0.832, 0.0548], ["Ga", 0.5004, 0.3339, 0.0549], ["Ga", 0.6655, 0.666, 0.0536], ["Ga", 0.834, 0.0009, 0.0554], ["Ga", 0.6663, 0.1658, 0.0539], ["Ga", 0.8341, 0.4995, 0.055], ["Ga", 0.0007, 0.8327, 0.0554], ["Ga", 0.9995, 0.3322, 0.0543], ["N", 0.0, 0.5, 0.068], ["N", 0.1667, 0.8333, 0.068], ["N", 0.0, 0.0, 0.068], ["N", 0.1667, 0.3333, 0.068], ["N", 0.3333, 0.6667, 0.068], ["N", 0.3333, 0.1667, 0.068], ["N", 0.5, 0.5, 0.068], ["N", 0.6667, 0.8333, 0.068], ["N", 0.5, 0.0, 0.068], ["N", 0.6667, 0.3333, 0.068], ["N", 0.8333, 0.6667, 0.068], ["N", 0.8333, 0.1667, 0.068], ["Ga", 0.0, 0.5, 0.1091], ["Ga", 0.1667, 0.8333, 0.1091], ["Ga", 0.0, 0.0, 0.1091], ["Ga", 0.1667, 0.3333, 0.1091], ["Ga", 0.3333, 0.6667, 0.1091], ["Ga", 0.3333, 0.1667, 0.1091], ["Ga", 0.5, 0.5, 0.1091], ["Ga", 0.6667, 0.8333, 0.1091], ["Ga", 0.5, 0.0, 0.1091], ["Ga", 0.6667, 0.3333, 0.1091], ["Ga", 0.8333, 0.6667, 0.1091], ["Ga", 0.8333, 0.1667, 0.1091], ["N", 0.1667, 0.6667, 0.1225], ["N", 0.3333, 1.0, 0.1225], ["N", 0.1667, 0.1667, 0.1225], ["N", 0.3333, 0.5, 0.1225], ["N", 0.5, 0.8333, 0.1225], ["N", 0.5, 0.3333, 0.1225], ["N", 0.6667, 0.6667, 0.1225], ["N", 0.8333, 1.0, 0.1225], ["N", 0.6667, 0.1667, 0.1225], ["N", 0.8333, 0.5, 0.1225], ["N", 0.0, 0.8333, 0.1225], ["N", 1.0, 0.3333, 0.1225], ["Ga", 0.1667, 0.6667, 0.1636], ["Ga", 0.3333, 1.0, 0.1636], ["Ga", 0.1667, 0.1667, 0.1636], ["Ga", 0.3333, 0.5, 0.1636], ["Ga", 0.5, 0.8333, 0.1636], ["Ga", 0.5, 0.3333, 0.1636], ["Ga", 0.6667, 0.6667, 0.1636], ["Ga", 0.8333, 1.0, 0.1636], ["Ga", 0.6667, 0.1667, 0.1636], ["Ga", 0.8333, 0.5, 0.1636], ["Ga", 0.0, 0.8333, 0.1636], ["Ga", 1.0, 0.3333, 0.1636], ["N", 0.0, 0.5, 0.177], ["N", 0.1667, 0.8333, 0.177], ["N", 0.0, 0.0, 0.177], ["N", 0.1667, 0.3333, 0.177], ["N", 0.3333, 0.6667, 0.177], ["N", 0.3333, 0.1667, 0.177], ["N", 0.5, 0.5, 0.177], ["N", 0.6667, 0.8333, 0.177], ["N", 0.5, 0.0, 0.177], ["N", 0.6667, 0.3333, 0.177], ["N", 0.8333, 0.6667, 0.177], ["N", 0.8333, 0.1667, 0.177], ["Ga", 0.0, 0.5, 0.2181], ["Ga", 0.1667, 0.8333, 0.2181], ["Ga", 0.0, 0.0, 0.2181], ["Ga", 0.1667, 0.3333, 0.2181], ["Ga", 0.3333, 0.6667, 0.2181], ["Ga", 0.3333, 0.1667, 0.2181], ["Ga", 0.5, 0.5, 0.2181], ["Ga", 0.6667, 0.8333, 0.2181], ["Ga", 0.5, 0.0, 0.2181], ["Ga", 0.6667, 0.3333, 0.2181], ["Ga", 0.8333, 0.6667, 0.2181], ["Ga", 0.8333, 0.1667, 0.2181], ["N", 0.1667, 0.6667, 0.2316], ["N", 0.3333, 1.0, 0.2316], ["N", 0.1667, 0.1667, 0.2316], ["N", 0.3333, 0.5, 0.2316], ["N", 0.5, 0.8333, 0.2316], ["N", 0.5, 0.3333, 0.2316], ["N", 0.6667, 0.6667, 0.2316], ["N", 0.8333, 1.0, 0.2316], ["N", 0.6667, 0.1667, 0.2316], ["N", 0.8333, 0.5, 0.2316], ["N", 0.0, 0.8333, 0.2316], ["N", 1.0, 0.3333, 0.2316], ["H", 0.3333, 1.0, 0.253], ["H", 0.1667, 0.1667, 0.253], ["H", 0.3333, 0.5, 0.253], ["H", 0.5, 0.8333, 0.253], ["H", 0.6667, 0.6667, 0.253], ["H", 0.6667, 0.1667, 0.253], ["H", 0.8333, 0.5, 0.253], ["H", 0.0, 0.8333, 0.253], ["H", 1.0, 0.3333, 0.253], ["O", 0.6718, 0.6645, 0.6713], ["O", 0.2605, 0.3996, 0.7632], ["O", 0.3396, 0.454, 0.666], ["O", 0.6603, 0.9541, 0.9741], ["Si", 0.3346, 0.0247, 0.9499], ["O", 0.154, 0.1949, 0.6684], ["O", 0.3367, 0.0418, 0.9169], ["O", 0.2601, 0.1883, 0.7877], ["O", 0.7351, 0.4567, 0.6588], ["O", 0.559, 0.3834, 0.9188], ["O", 0.2776, 0.1587, 0.8642], ["Zr", 0.8266, 0.7768, 0.8337], ["Si", 0.2195, 0.5113, 0.7753], ["O", 0.8209, 0.4596, 0.9182], ["Si", 0.8199, 0.1173, 0.7201], ["O", 0.73, 0.0531, 0.6913], ["Si", 0.9901, 0.2277, 0.8849], ["Zr", 0.285, 0.6217, 0.6647], ["O", 0.3989, 0.053, 0.8279], ["Si", 0.4478, 0.4321, 0.9287], ["O", 0.4775, 0.7786, 0.6822], ["Si", 0.2494, 0.3174, 0.6464], ["O", 0.722, 0.1049, 0.7469], ["O", 0.0223, 0.9085, 0.824], ["Si", 0.0117, 0.8506, 0.948], ["O", 0.9048, 0.038, 0.7294], ["O", 0.9903, 0.0819, 0.8867], ["O", 0.9992, 0.7218, 0.6756], ["O", 0.0011, 0.4765, 0.9571], ["O", 0.804, 0.7696, 0.7195], ["O", 0.0657, 0.441, 0.6705], ["O", 0.3463, 0.6647, 0.7665], ["O", 0.8697, 0.2117, 0.6317], ["O", 0.0779, 0.6651, 0.914], ["O", 0.1714, 0.8869, 0.9593], ["O", 0.4896, 0.5928, 0.9206], ["O", 0.6514, 0.7992, 0.6282], ["Si", 0.6703, 0.3466, 0.9329], ["Zr", 0.2142, 0.026, 0.8104], ["O", 0.3524, 0.6615, 0.9591], ["O", 0.2082, 0.9071, 0.7799], ["Zr", 0.0541, 0.481, 0.7186], ["O", 0.6161, 0.8425, 0.7396], ["O", 0.6181, 0.2486, 0.7295], ["Si", 0.5355, 0.0741, 0.8095], ["O", 0.7026, 0.8354, 0.8186], ["O", 0.3687, 0.2847, 0.7356], ["O", 0.5677, 0.5105, 0.6268], ["Si", 0.9554, 0.5676, 0.9352], ["Zr", 0.3727, 0.0468, 0.8769], ["O", 0.141, 0.3515, 0.6273], ["O", 0.3395, 0.156, 0.9644], ["O", 0.6909, 0.3945, 0.9654], ["O", 0.2497, 0.7795, 0.6715], ["O", 0.8615, 0.1979, 0.9609], ["Si", 0.938, 0.9303, 0.7138], ["Si", 0.6576, 0.7239, 0.7381], ["Si", 0.1401, 0.8148, 0.6572], ["Si", 0.8882, 0.9258, 0.8994], ["Si", 0.2859, 0.3034, 0.8751], ["Si", 0.5793, 0.1084, 0.7471], ["O", 0.0103, 0.0212, 0.6274], ["O", 0.9516, 0.9277, 0.9667], ["O", 0.5333, 0.131, 0.7784], ["Si", 0.6628, 0.5337, 0.7846], ["O", 0.2625, 0.5542, 0.7091], ["O", 0.6479, 0.1928, 0.9297], ["O", 0.9294, 0.6776, 0.9559], ["Si", 0.6833, 0.6744, 0.6379], ["O", 0.5735, 0.2678, 0.6226], ["O", 0.5266, 0.9245, 0.8068], ["O", 0.8676, 0.4969, 0.718], ["O", 0.1873, 0.723, 0.729], ["Si", 0.7156, 0.4138, 0.7342], ["Si", 0.5795, 0.3751, 0.6457], ["Si", 0.6959, 0.1317, 0.8577], ["O", 0.6876, 0.6719, 0.7674], ["O", 0.4453, 0.7137, 0.8417], ["Si", 0.5769, 0.8542, 0.8308], ["O", 0.3855, 0.4373, 0.8565], ["Zr", 0.2259, 0.903, 0.7394], ["O", 0.7359, 0.4604, 0.7667], ["O", 0.5053, 0.8457, 0.9199], ["O", 0.1786, 0.9765, 0.6622], ["O", 0.8305, 0.7071, 0.6255], ["Zr", 0.4331, 0.4183, 0.7033], ["O", 0.2653, 0.8403, 0.8771], ["O", 0.4453, 0.9828, 0.9621], ["O", 0.1272, 0.7852, 0.6245], ["O", 0.991, 0.878, 0.9159], ["O", 0.8228, 0.8129, 0.8742], ["O", 0.2028, 0.4908, 0.8087], ["O", 0.0787, 0.9387, 0.7247], ["O", 0.9377, 0.9503, 0.68], ["Zr", 0.4079, 0.7417, 0.7284], ["O", 0.7867, 0.9525, 0.9192], ["Zr", 0.2731, 0.5334, 0.8467], ["O", 0.9993, 0.3062, 0.9144], ["Si", 0.188, 0.6812, 0.8889], ["O", 0.1407, 0.3383, 0.9621], ["O", 0.6789, 0.1801, 0.8261], ["Si", 0.0686, 0.0315, 0.6582], ["O", 0.3394, 0.654, 0.6262], ["O", 0.3239, 0.2752, 0.6226], ["O", 0.14, 0.3174, 0.8684], ["O", 0.6389, 0.4805, 0.7158], ["O", 0.4416, 0.9694, 0.734], ["Si", 0.3491, 0.3235, 0.7679], ["Si", 0.9995, 0.3653, 0.6404], ["O", 0.5468, 0.99, 0.6303], ["Zr", 0.809, 0.6059, 0.6868], ["O", 0.2866, 0.6267, 0.9036], ["Si", 0.4114, 0.6825, 0.9273], ["O", 0.473, 0.3211, 0.6718], ["O", 0.5092, 0.6052, 0.7238], ["O", 0.3118, 0.327, 0.9089], ["O", 0.9911, 0.4863, 0.624], ["O", 0.077, 0.4759, 0.7593], ["O", 0.9345, 0.2786, 0.7162], ["O", 0.7365, 0.5882, 0.8146], ["O", 0.6463, 0.9664, 0.8566], ["O", 0.1284, 0.5766, 0.8627], ["Si", 0.0045, 0.3235, 0.948], ["O", 0.4963, 0.4217, 0.7843], ["Zr", 0.6236, 0.9289, 0.6593], ["Zr", 0.6595, 0.0163, 0.9358], ["O", 0.8558, 0.2162, 0.8688], ["O", 0.5795, 0.1421, 0.8764], ["O", 0.4347, 0.4296, 0.9622]]}, "structure_after_r2scan": {"lattice_angstrom": [[9.567, 5.524, 0.0], [-9.567, 5.524, 0.0], [0.0, 0.0, 47.624]], "sites_fractional": [["Ga", 0.0022, 0.5044, 0.5869], ["Ga", 0.1674, 0.8335, 0.5886], ["Ga", 0.0012, 0.9991, 0.5901], ["Ga", 0.1655, 0.3329, 0.5867], ["Ga", 0.3337, 0.6668, 0.5891], ["Ga", 0.335, 0.1778, 0.5898], ["Ga", 0.503, 0.4968, 0.5875], ["Ga", 0.6641, 0.8325, 0.5884], ["Ga", 0.5067, 0.0029, 0.5931], ["Ga", 0.6614, 0.3279, 0.5879], ["Ga", 0.8387, 0.6717, 0.5879], ["Ga", 0.838, 0.1733, 0.5918], ["N", 0.1704, 0.6691, 0.5744], ["N", 0.3389, 0.0071, 0.5791], ["N", 0.1634, 0.1651, 0.5749], ["N", 0.3361, 0.4991, 0.5759], ["N", 0.4998, 0.8353, 0.5761], ["N", 0.4999, 0.3342, 0.5735], ["N", 0.6666, 0.6679, 0.575], ["N", 0.8332, 0.0021, 0.5779], ["N", 0.6703, 0.1653, 0.5765], ["N", 0.8301, 0.4994, 0.5761], ["N", 0.0031, 0.837, 0.5747], ["N", 0.0001, 0.3339, 0.5746], ["Ga", 0.1676, 0.6672, 0.5342], ["Ga", 0.3352, 0.0016, 0.5361], ["Ga", 0.1661, 0.1659, 0.5345], ["Ga", 0.334, 0.5002, 0.5346], ["Ga", 0.4998, 0.8341, 0.5351], ["Ga", 0.4997, 0.3333, 0.5336], ["Ga", 0.6666, 0.667, 0.5343], ["Ga", 0.8338, 0.0011, 0.5357], ["Ga", 0.6673, 0.1655, 0.5354], ["Ga", 0.8324, 0.4998, 0.5347], ["Ga", 0.0007, 0.8344, 0.5344], ["Ga", 0.9992, 0.3325, 0.5342], ["N", 0.0, 0.5, 0.5212], ["N", 0.1667, 0.8333, 0.5212], ["N", 0.0, 0.0, 0.5212], ["N", 0.1667, 0.3333, 0.5212], ["N", 0.3333, 0.6667, 0.5212], ["N", 0.3333, 0.1667, 0.5212], ["N", 0.5, 0.5, 0.5212], ["N", 0.6667, 0.8333, 0.5212], ["N", 0.5, 0.0, 0.5212], ["N", 0.6667, 0.3333, 0.5212], ["N", 0.8333, 0.6667, 0.5212], ["N", 0.8333, 0.1667, 0.5212], ["Ga", 0.0, 0.5, 0.4801], ["Ga", 0.1667, 0.8333, 0.4801], ["Ga", 0.0, 0.0, 0.4801], ["Ga", 0.1667, 0.3333, 0.4801], ["Ga", 0.3333, 0.6667, 0.4801], ["Ga", 0.3333, 0.1667, 0.4801], ["Ga", 0.5, 0.5, 0.4801], ["Ga", 0.6667, 0.8333, 0.4801], ["Ga", 0.5, 0.0, 0.4801], ["Ga", 0.6667, 0.3333, 0.4801], ["Ga", 0.8333, 0.6667, 0.4801], ["Ga", 0.8333, 0.1667, 0.4801], ["N", 0.1667, 0.6667, 0.4666], ["N", 0.3333, 1.0, 0.4666], ["N", 0.1667, 0.1667, 0.4666], ["N", 0.3333, 0.5, 0.4666], ["N", 0.5, 0.8333, 0.4666], ["N", 0.5, 0.3333, 0.4666], ["N", 0.6667, 0.6667, 0.4666], ["N", 0.8333, 1.0, 0.4666], ["N", 0.6667, 0.1667, 0.4666], ["N", 0.8333, 0.5, 0.4666], ["N", 0.0, 0.8333, 0.4666], ["N", 1.0, 0.3333, 0.4666], ["Ga", 0.1667, 0.6667, 0.4255], ["Ga", 0.3333, 1.0, 0.4255], ["Ga", 0.1667, 0.1667, 0.4255], ["Ga", 0.3333, 0.5, 0.4255], ["Ga", 0.5, 0.8333, 0.4255], ["Ga", 0.5, 0.3333, 0.4255], ["Ga", 0.6667, 0.6667, 0.4255], ["Ga", 0.8333, 1.0, 0.4255], ["Ga", 0.6667, 0.1667, 0.4255], ["Ga", 0.8333, 0.5, 0.4255], ["Ga", 0.0, 0.8333, 0.4255], ["Ga", 1.0, 0.3333, 0.4255], ["N", 0.0, 0.5, 0.4121], ["N", 0.1667, 0.8333, 0.4121], ["N", 0.0, 0.0, 0.4121], ["N", 0.1667, 0.3333, 0.4121], ["N", 0.3333, 0.6667, 0.4121], ["N", 0.3333, 0.1667, 0.4121], ["N", 0.5, 0.5, 0.4121], ["N", 0.6667, 0.8333, 0.4121], ["N", 0.5, 0.0, 0.4121], ["N", 0.6667, 0.3333, 0.4121], ["N", 0.8333, 0.6667, 0.4121], ["N", 0.8333, 0.1667, 0.4121], ["Ga", 0.0, 0.5, 0.371], ["Ga", 0.1667, 0.8333, 0.371], ["Ga", 0.0, 0.0, 0.371], ["Ga", 0.1667, 0.3333, 0.371], ["Ga", 0.3333, 0.6667, 0.371], ["Ga", 0.3333, 0.1667, 0.371], ["Ga", 0.5, 0.5, 0.371], ["Ga", 0.6667, 0.8333, 0.371], ["Ga", 0.5, 0.0, 0.371], ["Ga", 0.6667, 0.3333, 0.371], ["Ga", 0.8333, 0.6667, 0.371], ["Ga", 0.8333, 0.1667, 0.371], ["N", 0.1667, 0.6667, 0.3576], ["N", 0.3333, 1.0, 0.3576], ["N", 0.1667, 0.1667, 0.3576], ["N", 0.3333, 0.5, 0.3576], ["N", 0.5, 0.8333, 0.3576], ["N", 0.5, 0.3333, 0.3576], ["N", 0.6667, 0.6667, 0.3576], ["N", 0.8333, 1.0, 0.3576], ["N", 0.6667, 0.1667, 0.3576], ["N", 0.8333, 0.5, 0.3576], ["N", 0.0, 0.8333, 0.3576], ["N", 1.0, 0.3333, 0.3576], ["H", 0.3333, 1.0, 0.3362], ["H", 0.1667, 0.1667, 0.3362], ["H", 0.3333, 0.5, 0.3362], ["H", 0.5, 0.8333, 0.3362], ["H", 0.6667, 0.6667, 0.3362], ["H", 0.6667, 0.1667, 0.3362], ["H", 0.8333, 0.5, 0.3362], ["H", 0.0, 0.8333, 0.3362], ["H", 1.0, 0.3333, 0.3362], ["Ga", 0.9981, 0.4961, 0.0008], ["Ga", 0.1688, 0.8378, 0.0016], ["Ga", 0.9965, 0.9971, 0.0025], ["Ga", 0.165, 0.3335, 0.9993], ["Ga", 0.3351, 0.6635, 0.9967], ["Ga", 0.335, 0.1697, 0.0018], ["Ga", 0.4923, 0.4921, 0.9979], ["Ga", 0.6651, 0.8419, 0.0007], ["Ga", 0.4987, 0.9916, 0.999], ["Ga", 0.6631, 0.333, 0.0007], ["Ga", 0.8354, 0.6641, 0.0008], ["Ga", 0.8271, 0.1595, 0.9994], ["N", 0.1663, 0.6663, 0.0107], ["N", 0.333, 0.9993, 0.0145], ["N", 0.1644, 0.1665, 0.0132], ["N", 0.3305, 0.499, 0.0131], ["N", 0.4906, 0.825, 0.0147], ["N", 0.5, 0.3352, 0.0148], ["N", 0.666, 0.6673, 0.0095], ["N", 0.8349, 0.0016, 0.0153], ["N", 0.6626, 0.1645, 0.0125], ["N", 0.8355, 0.5005, 0.0138], ["N", 0.9997, 0.8286, 0.0146], ["N", 0.9959, 0.3313, 0.0137], ["Ga", 0.1678, 0.6667, 0.0536], ["Ga", 0.3341, 0.0003, 0.0548], ["Ga", 0.1667, 0.1676, 0.0544], ["Ga", 0.3329, 0.5004, 0.0537], ["Ga", 0.4977, 0.8321, 0.0546], ["Ga", 0.5001, 0.334, 0.0549], ["Ga", 0.6657, 0.6665, 0.0535], ["Ga", 0.8335, 0.001, 0.0553], ["Ga", 0.6659, 0.1659, 0.0538], ["Ga", 0.8339, 0.4999, 0.0548], ["Ga", 0.0003, 0.8327, 0.0553], ["Ga", 0.9995, 0.3325, 0.0544], ["N", 0.0, 0.5, 0.068], ["N", 0.1667, 0.8333, 0.068], ["N", 0.0, 0.0, 0.068], ["N", 0.1667, 0.3333, 0.068], ["N", 0.3333, 0.6667, 0.068], ["N", 0.3333, 0.1667, 0.068], ["N", 0.5, 0.5, 0.068], ["N", 0.6667, 0.8333, 0.068], ["N", 0.5, 0.0, 0.068], ["N", 0.6667, 0.3333, 0.068], ["N", 0.8333, 0.6667, 0.068], ["N", 0.8333, 0.1667, 0.068], ["Ga", 0.0, 0.5, 0.1091], ["Ga", 0.1667, 0.8333, 0.1091], ["Ga", 0.0, 0.0, 0.1091], ["Ga", 0.1667, 0.3333, 0.1091], ["Ga", 0.3333, 0.6667, 0.1091], ["Ga", 0.3333, 0.1667, 0.1091], ["Ga", 0.5, 0.5, 0.1091], ["Ga", 0.6667, 0.8333, 0.1091], ["Ga", 0.5, 0.0, 0.1091], ["Ga", 0.6667, 0.3333, 0.1091], ["Ga", 0.8333, 0.6667, 0.1091], ["Ga", 0.8333, 0.1667, 0.1091], ["N", 0.1667, 0.6667, 0.1225], ["N", 0.3333, 1.0, 0.1225], ["N", 0.1667, 0.1667, 0.1225], ["N", 0.3333, 0.5, 0.1225], ["N", 0.5, 0.8333, 0.1225], ["N", 0.5, 0.3333, 0.1225], ["N", 0.6667, 0.6667, 0.1225], ["N", 0.8333, 1.0, 0.1225], ["N", 0.6667, 0.1667, 0.1225], ["N", 0.8333, 0.5, 0.1225], ["N", 0.0, 0.8333, 0.1225], ["N", 1.0, 0.3333, 0.1225], ["Ga", 0.1667, 0.6667, 0.1636], ["Ga", 0.3333, 1.0, 0.1636], ["Ga", 0.1667, 0.1667, 0.1636], ["Ga", 0.3333, 0.5, 0.1636], ["Ga", 0.5, 0.8333, 0.1636], ["Ga", 0.5, 0.3333, 0.1636], ["Ga", 0.6667, 0.6667, 0.1636], ["Ga", 0.8333, 1.0, 0.1636], ["Ga", 0.6667, 0.1667, 0.1636], ["Ga", 0.8333, 0.5, 0.1636], ["Ga", 0.0, 0.8333, 0.1636], ["Ga", 1.0, 0.3333, 0.1636], ["N", 0.0, 0.5, 0.177], ["N", 0.1667, 0.8333, 0.177], ["N", 0.0, 0.0, 0.177], ["N", 0.1667, 0.3333, 0.177], ["N", 0.3333, 0.6667, 0.177], ["N", 0.3333, 0.1667, 0.177], ["N", 0.5, 0.5, 0.177], ["N", 0.6667, 0.8333, 0.177], ["N", 0.5, 0.0, 0.177], ["N", 0.6667, 0.3333, 0.177], ["N", 0.8333, 0.6667, 0.177], ["N", 0.8333, 0.1667, 0.177], ["Ga", 0.0, 0.5, 0.2181], ["Ga", 0.1667, 0.8333, 0.2181], ["Ga", 0.0, 0.0, 0.2181], ["Ga", 0.1667, 0.3333, 0.2181], ["Ga", 0.3333, 0.6667, 0.2181], ["Ga", 0.3333, 0.1667, 0.2181], ["Ga", 0.5, 0.5, 0.2181], ["Ga", 0.6667, 0.8333, 0.2181], ["Ga", 0.5, 0.0, 0.2181], ["Ga", 0.6667, 0.3333, 0.2181], ["Ga", 0.8333, 0.6667, 0.2181], ["Ga", 0.8333, 0.1667, 0.2181], ["N", 0.1667, 0.6667, 0.2316], ["N", 0.3333, 1.0, 0.2316], ["N", 0.1667, 0.1667, 0.2316], ["N", 0.3333, 0.5, 0.2316], ["N", 0.5, 0.8333, 0.2316], ["N", 0.5, 0.3333, 0.2316], ["N", 0.6667, 0.6667, 0.2316], ["N", 0.8333, 1.0, 0.2316], ["N", 0.6667, 0.1667, 0.2316], ["N", 0.8333, 0.5, 0.2316], ["N", 0.0, 0.8333, 0.2316], ["N", 1.0, 0.3333, 0.2316], ["H", 0.3333, 1.0, 0.253], ["H", 0.1667, 0.1667, 0.253], ["H", 0.3333, 0.5, 0.253], ["H", 0.5, 0.8333, 0.253], ["H", 0.6667, 0.6667, 0.253], ["H", 0.6667, 0.1667, 0.253], ["H", 0.8333, 0.5, 0.253], ["H", 0.0, 0.8333, 0.253], ["H", 1.0, 0.3333, 0.253], ["O", 0.6762, 0.6597, 0.6718], ["O", 0.2447, 0.3731, 0.771], ["O", 0.3411, 0.4494, 0.6646], ["O", 0.6542, 0.9452, 0.9719], ["Si", 0.3317, 0.0277, 0.9495], ["O", 0.1561, 0.19, 0.6688], ["O", 0.3333, 0.041, 0.9165], ["O", 0.2513, 0.1482, 0.7832], ["O", 0.7369, 0.4533, 0.6589], ["O", 0.5522, 0.3917, 0.9189], ["O", 0.2807, 0.1691, 0.8668], ["Zr", 0.8099, 0.7502, 0.8339], ["Si", 0.2127, 0.4976, 0.7776], ["O", 0.8126, 0.4663, 0.9182], ["Si", 0.8138, 0.1012, 0.7208], ["O", 0.7241, 0.0346, 0.692], ["Si", 0.9809, 0.227, 0.8844], ["Zr", 0.2808, 0.612, 0.6648], ["O", 0.3821, 0.0363, 0.8268], ["Si", 0.4407, 0.4394, 0.9293], ["O", 0.4714, 0.7634, 0.6829], ["Si", 0.2494, 0.3098, 0.6461], ["O", 0.7146, 0.0906, 0.7473], ["O", 0.0025, 0.8807, 0.8213], ["Si", 0.007, 0.8557, 0.9477], ["O", 0.8993, 0.0236, 0.7308], ["O", 0.9782, 0.0794, 0.8849], ["O", 0.9975, 0.7133, 0.6755], ["O", 0.9914, 0.476, 0.957], ["O", 0.8033, 0.7574, 0.7208], ["O", 0.0637, 0.4307, 0.671], ["O", 0.3422, 0.644, 0.7663], ["O", 0.8683, 0.2119, 0.6309], ["O", 0.0701, 0.67, 0.9152], ["O", 0.1672, 0.8923, 0.9591], ["O", 0.4817, 0.5996, 0.9207], ["O", 0.6534, 0.7951, 0.6288], ["Si", 0.6621, 0.3521, 0.9329], ["Zr", 0.1946, 0.9842, 0.8063], ["O", 0.3408, 0.6657, 0.9585], ["O", 0.1952, 0.8631, 0.7776], ["Zr", 0.0528, 0.4632, 0.7192], ["O", 0.6145, 0.8266, 0.7422], ["O", 0.6075, 0.2295, 0.7284], ["Si", 0.5234, 0.0623, 0.8092], ["O", 0.6768, 0.7973, 0.8187], ["O", 0.354, 0.2822, 0.7346], ["O", 0.5706, 0.5076, 0.627], ["Si", 0.9465, 0.57, 0.9358], ["Zr", 0.3642, 0.0458, 0.8763], ["O", 0.1397, 0.3432, 0.6273], ["O", 0.3406, 0.1612, 0.964], ["O", 0.6848, 0.3992, 0.9655], ["O", 0.2498, 0.7732, 0.6713], ["O", 0.852, 0.1984, 0.961], ["Si", 0.9353, 0.919, 0.7148], ["Si", 0.6573, 0.709, 0.7397], ["Si", 0.1396, 0.8092, 0.6576], ["Si", 0.8771, 0.924, 0.8982], ["Si", 0.2821, 0.3105, 0.8767], ["Si", 0.5705, 0.0913, 0.7468], ["O", 0.0144, 0.0148, 0.6281], ["O", 0.9491, 0.9339, 0.9666], ["O", 0.519, 0.1125, 0.7775], ["Si", 0.6522, 0.5059, 0.7851], ["O", 0.2633, 0.5324, 0.7093], ["O", 0.6402, 0.1989, 0.9291], ["O", 0.9239, 0.6822, 0.9566], ["Si", 0.6873, 0.6711, 0.6385], ["O", 0.5766, 0.2664, 0.6225], ["O", 0.524, 0.917, 0.8068], ["O", 0.8622, 0.4779, 0.7183], ["O", 0.1817, 0.6997, 0.7268], ["Si", 0.7079, 0.3948, 0.7338], ["Si", 0.5809, 0.372, 0.6458], ["Si", 0.6921, 0.1267, 0.8564], ["O", 0.6815, 0.6464, 0.7681], ["O", 0.434, 0.7237, 0.8454], ["Si", 0.5721, 0.846, 0.8312], ["O", 0.3809, 0.4471, 0.8587], ["Zr", 0.2202, 0.8796, 0.7371], ["O", 0.7255, 0.4344, 0.7666], ["O", 0.4932, 0.8503, 0.9188], ["O", 0.1789, 0.9701, 0.6642], ["O", 0.8331, 0.7049, 0.6253], ["Zr", 0.4277, 0.4125, 0.7026], ["O", 0.243, 0.8398, 0.8763], ["O", 0.4428, 0.9864, 0.9619], ["O", 0.1303, 0.7883, 0.6247], ["O", 0.9809, 0.8803, 0.9158], ["O", 0.8138, 0.8057, 0.8738], ["O", 0.1953, 0.5007, 0.8111], ["O", 0.0754, 0.9257, 0.7256], ["O", 0.9384, 0.9442, 0.681], ["Zr", 0.4094, 0.7242, 0.7291], ["O", 0.7749, 0.9535, 0.9173], ["Zr", 0.2642, 0.5399, 0.8492], ["O", 0.9872, 0.3021, 0.9143], ["Si", 0.1731, 0.6832, 0.8891], ["O", 0.1315, 0.3384, 0.9619], ["O", 0.6641, 0.1749, 0.8257], ["Si", 0.0694, 0.0253, 0.6593], ["O", 0.3429, 0.6523, 0.6267], ["O", 0.3247, 0.2684, 0.6225], ["O", 0.1339, 0.3195, 0.8693], ["O", 0.6346, 0.4664, 0.7158], ["O", 0.4368, 0.9499, 0.7333], ["Si", 0.337, 0.3004, 0.7683], ["Si", 0.0006, 0.361, 0.6403], ["O", 0.5462, 0.9834, 0.6302], ["Zr", 0.8091, 0.5955, 0.6881], ["O", 0.2766, 0.631, 0.9027], ["Si", 0.4013, 0.6875, 0.9268], ["O", 0.4726, 0.316, 0.6715], ["O", 0.5115, 0.5959, 0.7239], ["O", 0.3019, 0.3338, 0.9106], ["O", 0.006, 0.4904, 0.6244], ["O", 0.0735, 0.4595, 0.7598], ["O", 0.9294, 0.2614, 0.7162], ["O", 0.7233, 0.5589, 0.8155], ["O", 0.6664, 0.9695, 0.8537], ["O", 0.109, 0.574, 0.8638], ["Si", 0.9948, 0.3228, 0.9477], ["O", 0.4857, 0.393, 0.7845], ["Zr", 0.6144, 0.9154, 0.6597], ["Zr", 0.6497, 0.0182, 0.935], ["O", 0.8512, 0.2227, 0.8676], ["O", 0.5691, 0.1186, 0.8761], ["O", 0.4305, 0.4378, 0.9627]]}, "definitions": "The barrier for holes is the channel's valence edge less the insulator's, and that for electrons is the insulator's conduction edge less the channel's. By our own rule, the glass's valence edge passes over one filled level for every 20 anions, which in oxides usually puts it 0.2 to 0.7 eV under the highest, and with nitrogen can put it further. Its conduction edge passes over up to as many empty levels that are spread over fewer than ten atoms.", "run_times": ["r²SCAN and HSE06 on the channel's crystal (4 atoms): 11 s on 16 vCPUs (Intel Xeon).", "melt, quench and vibrations of the glass with PET-MAD, 6 runs (111 atoms): 1,100 to 2,789 s each on 4 vCPUs (AMD EPYC, Intel Xeon).", "r²SCAN relaxation of the glass in the DFT code, 6 runs (111 atoms): 137 to 367 s each on 16 vCPUs (AMD EPYC, Intel Xeon).", "levels of the glass in the DFT code, once with HSE06 and twice with dielectric-dependent PBE0, 6 runs (111 atoms): 236 to 490 s each on 16 vCPUs (AMD EPYC, Intel Xeon).", "melt and quench of the insulator on the channel with PET-MAD, 10 runs (297 atoms): 1,369 to 2,384 s each on 16 vCPUs (AMD EPYC, Intel Xeon).", "r²SCAN relaxation of the stack in the DFT code, 10 runs (387 atoms): 359 to 660 s each on 16 vCPUs (AMD EPYC, Intel Xeon)."]}